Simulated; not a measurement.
{"formula": "Y2HfO5", "space_group": "C2/c", "property": "large polarons", "method": {"name": "r²SCAN, by Fröhlich's model and Feynman's solution of it, from the band masses, the Born charges and the vibrations at Γ", "program": "dft", "known_error": "In our tests on six simple semiconductors and halides, the electrons' coupling lay within 20% of the value that follows from measurements in five (listed by Devreese, arXiv:cond-mat/0004497) and was half of it in CuCl (whose measured phonon we took from memory), and holes, edges of d or f bands and compounds of Pb, Bi or Po weren't tested."}, "notes": ["Spin–orbit coupling is left out. Where an edge is made of the levels of Hf, other than s levels, it can change that carrier's mass severalfold, and the other values change with the mass.", "Masses are in electron masses, at the polar phonons' energy from each band edge, and α is the Fröhlich coupling. The model leaves out short-range forces, which can trap a carrier whatever its α.", "Here k is in the reciprocal vectors of the cell that is given.", "The remaining notes are on the crystal's structure and ground state.", "The gap in r²SCAN is typically 20 to 30% too narrow, by our tests."], "caution": "The crystal's structure or ground state is in some doubt; see the notes after the results.", "values": {"electron_frohlich_coupling": null, "electron_polaron_binding_meV": null, "electron_polaron_mass_m_e": null, "hole_frohlich_coupling": null, "hole_polaron_binding_meV": null, "hole_polaron_mass_m_e": null, "mean_longitudinal_polar_phonon_meV": 70}, "structure": {"cell": {"a": 11.781, "b": 5.483, "c": 7.63, "beta": 113.63}, "sites": [["Y", "8f", 0.1397, 0.4939, 0.2527], ["Hf", "4a", 0, 0, 0], ["O", "4e", 0, 0.1773, 0.25], ["O", "8f", 0.0747, 0.3261, 0.9573], ["O", "8f", 0.174, 0.1541, 0.6461]], "relaxed_in": "r²SCAN", "starting_structure": "a calculated one from the Materials Project"}, "ground_state": {"method": "r²SCAN", "program": "dft", "energy_above_hull_meV_per_atom": 65, "magnetic_order": "none"}, "notes_on_the_results": {"notes": ["ε∞ is 3.93 and ε₀ is 18.2, and 1/ε∞ − 1/ε₀, as a mean over directions, is 0.199. The longitudinal polar modes that screen most lie between 34 and 87 meV.", "Electrons, at the zone-boundary point k = (0.5, 0.5, 0): the conductivity mass is 1.8, and α uses ⟨√m⟩² = 3.6. Summed over the polar modes, α is 5.30, and with a mean phonon of 71 meV the length √(ħ/2mω) is 3.9 Å. The polaron is bound by 406 meV, and its mass is 25. With the band's anisotropy, the coupling is taken to add to the polaron's mass as α = 6.96 would in a round band. By direction and band, the masses run from about 0.96 to 84 or more, so one mass stands for them only roughly. The polaron's mass is unsure, since at so strong a coupling it rises steeply with any error in α, and the carrier may trap itself. None of these numbers for the electrons counts as a value, since in r²SCAN another valley at a point near k = (0, 0.44, 0), or a flat stretch of the band, lies within 0.05 eV of their edge, and the model leaves that out.", "Holes, at the zone-boundary point k = (1, 0, 0): the conductivity mass is 0.096, and α uses ⟨√m⟩² = 2.7. Summed over the polar modes, α is 4.58, and with a mean phonon of 71 meV the length √(ħ/2mω) is 4.5 Å. That is only a few atomic spacings, so the model's values are rough, and the carrier may well trap itself and hop. The polaron is bound by 346 meV, and its mass is 0.16. With the band's anisotropy, the coupling is taken to add to the polaron's mass as α = 2.48 would in a round band. By direction and band, the masses run from about 0.56 to 11 or more, so one mass stands for them only roughly. None of these numbers for the holes counts as a value, since in some directions their band turns back short of the energy at which its mass is fitted, which can make the conductivity mass several times too light, and since in r²SCAN another valley at a point near k = (1.09, 0.21, −0.35), or a flat stretch of the band, lies within 0.05 eV of their edge, and the model leaves that out.", "The remaining notes are on the crystal's structure and ground state.", "Another structure of this formula, one from the Materials Project in space group Pnma, lies 33 meV per atom below the crystal."]}, "run_times": {"this_property": ["r²SCAN DFPT Γ-point phonons, permittivity and Born charges with their ground state (16 atoms, 45 k-points, further k-points of its own for the field's response): 45 s on 16 vCPUs (Intel Xeon).", "r²SCAN single point with band energies, 2 runs (16 atoms, 45 k-points): 6 s (bands at 105 k-points) and 16 s (bands at 189 k-points) on 16 vCPUs.", "r²SCAN single point with band energies, 5 runs (16 atoms, 45 k-points): from 10 s (bands at 9 k-points) to 18 s (bands at 30 k-points) on 4 vCPUs (Intel Xeon), summing to 71 s.", "Together these used 23 vCPU-minutes."]}}